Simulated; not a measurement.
{"formula": "YPdZn", "space_group": "P-62m", "property": "phonon-limited electrical resistivity", "method": {"name": "Harmonic phonons and their coupling to the electrons by linear response in r²SCAN, without spin–orbit coupling, and then the Boltzmann equation, whose result our own script scales to the converged plasma energy", "program": "dft", "known_error": "In our tests it gave 0.35 to 1.6 times the measured resistivities of 37 compounds, and typically 0.85 times."}, "notes": ["The mesh of phonons stands for a supercell 11 Å wide. The electrons' smearing of 0.4 eV, with which the phonons were calculated, can hide a weak charge-density wave. For the sums over the Fermi surface, the phonons and their coupling were interpolated onto a much denser mesh.", "The resistivity that is given without an axis is the inverse of the conductivity's mean over directions, the mean free path is a mean too, and the plasma energy a root mean square.", "Spin fluctuations are left out, and if they are strong here they would add to the resistivity.", "In our tests on 20 superconductors, λ in r²SCAN was typically 1.5 times the value inferred from experiment.", "The remaining notes are on the crystal's structure and ground state.", "A real form can lie above another if it is made at high pressure or temperature. DFT can also misrank two forms, as r²SCAN puts rutile above anatase, and hcp Co above bcc."], "caution": "Some of these results are doubtful; see the notes after them.", "structure": {"cell": {"a": 7.256, "c": 3.849}, "sites": [["Y", "3f", 0.4056, 0, 0], ["Pd", "1a", 0, 0, 0], ["Pd", "2d", "1/3", "2/3", 0.5], ["Zn", "3g", 0.7509, 0, 0.5]], "relaxed_in": "r²SCAN", "starting_structure": "a calculated one from the Materials Project"}, "values": {"resistivity_300K_microohm_cm": 56, "resistivity_by_axis_300K_microohm_cm": {"a": 75, "c": 38}, "resistivity_rise_300K_percent_per_K": 0.35, "resistivity_77K_microohm_cm": 11, "resistivity_of_8nm_wire_along_best_of_three_axes_300K_microohm_cm": 43, "current_weighted_mean_free_path_300K_nm": 3.2, "drude_lifetime_300K_fs": 6.0, "electronic_thermal_conductivity_by_wiedemann_franz_300K_W_per_m_K": 13, "plasma_energy_eV": 3.8, "plasma_energy_by_axis_eV": {"a": 3.2, "c": 4.8}, "root_mean_square_fermi_speed_1e6_m_per_s": 0.38, "states_of_both_spins_at_fermi_level_per_eV_per_atom": 0.75, "electron_phonon_coupling_lambda": 0.68, "transport_electron_phonon_coupling": 0.72, "phonon_energy_below_which_half_of_the_transport_coupling_lies_meV": 12, "phonon_energy_below_which_half_of_the_resistivity_at_77K_lies_meV": 10}, "ground_state": {"method": "r²SCAN", "program": "dft", "energy_above_hull_meV_per_atom": 13, "magnetic_order": "none"}, "notes_on_the_results": {"notes": ["In μΩ cm, the resistivity is 1207 times the transport coupling, λ_tr, over the square of the plasma energy in eV, times 0.98 for how fully 300 K excites the phonons, and times 0.96 for the rest: the current favours the states that scatter least, and the bands change within kT of the Fermi level. The rise with temperature and the value at 77 K are by Ziman's formula, which at 77 K lay 10 to 80% above the full Boltzmann equation in our tests.", "The wire is a square one along c, the best of three directions at right angles, whose walls scatter every electron diffusely. Wires in other directions may differ: in our two tests on cubic metals, they gave up to 7% more in NiAl, and about twice as much in ReO₃.", "The mean free path isn't scaled to the converged plasma energy, and its convergence with the mesh for the Fermi surface wasn't checked. With an eighth of the points on the mesh for the Fermi surface, the resistivity comes out 1% lower, and the wire's differs by 1%. The full mesh's density of states is within 3% of the converged one. The phonons' own mesh wasn't refined. At q = (0, 0, 0.5) and q = (0.5, 0, 0.5) in the reciprocal axes of the cell that is given, where a distortion would double the primitive cell, the phonons are merely interpolated, so an instability there could be missed.", "The remaining notes are on the crystal's structure and ground state.", "The crystal lies 13 meV per atom above another structure of this formula, one from the Materials Project in space group Pnma."]}, "run_times": {"this_property": ["r²SCAN single point, 2 runs (9 atoms): 10 s (96 k-points) and 22 s (637 k-points) on 4 vCPUs (AMD EPYC).", "r²SCAN relaxation (9 atoms, 250 k-points, 4 steps): 22 s on 4 vCPUs (AMD EPYC).", "r²SCAN DFPT electron–phonon coupling with its ground state, Boltzmann resistivity and Eliashberg equations (9 atoms, 324 k-points, 12-point q-mesh, 6,144-point fine k- and q-mesh): 10 min on 60 vCPUs (Intel Xeon).", "Together these used 10 vCPU-hours."]}}